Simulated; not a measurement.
{"material": "amorphous SiO₂/largely crystalline HfO₂ with an oxide layer of Bi, at 10.9×10¹⁴ cations/cm²", "family": "thinner and thicker dipole layers between amorphous silica and largely crystalline hafnia", "design": {"dopant": "Bi", "codopant": null, "share": 50, "cations": 12}, "added_cations_1e14_per_cm2": {"Bi": 10.88}, "method": "Learned potentials made this structure. NEP89 quenched the two films, and PET-MAD relaxed them, and then, with every mass set to 25 u, melted the middle of the stack at 5000 K, held it at 3200 K for 4.5 ps, cooled it to 1400 K in 9 ps and then to 100 K, and relaxed it. r²SCAN at 500 eV (PAW, Γ point, dipole correction) then relaxed it for up to 12 steps, towards 0.12 eV/Å. Atoms tagged 0 stayed where the potentials put them, and those tagged 2 moved as one body. The undoped stacks' and crystalline oxides' values were calculated beforehand in the DFT code, with the same PAW files. A threshold shift is the vacuum step of a blank, which is the same stack with a layer of HfO₂, less this stack's. The blank's layer has as many cations as this one. What HSE06 adds to the blank is taken from a blank with eight. No cell was tested for whether bonds still join the silica to the hafnia.", "check_against_measurements": "At this dose the method failed its check. With La, Al and Y, mean shifts from the blank were 0.37 V off, where predicting no shift gives 0.29, though the three came out in the measured order. From the stack with no layer, which wasn't the check's zero, they were 0.20 V off. The measured values were interpolated or scaled from other doses, and the other elements and quantities are unchecked at this one. No measured shift was compared for Bi.", "limits": "There is no silicon channel, gate metal or fixed charge, and the layer was put at the interface by hand. The potentials have no explicit long-range electrostatics. PET-MAD's energies favour large dipoles more than r²SCAN's do, so it probably exaggerates differences between layers. The slab's free faces can set its gap. The melt's height is fixed by an assumed volume for each oxide, which the added thickness mostly repeats.", "note": "This is one small glass. Its step scatters from glass to glass by 0.6 to 1.2 V, depending on the layer, so only the mean of many is a prediction. A state's shares are as the DFT code divides it among the atoms, and another division would give other shares.", "zero_of_the_shifts": "The blank only adds HfO₂ to HfO₂, which should shift nothing, yet its vacuum step lies 0.41 ± 0.05 V from that of the stack with no layer, for an unknown cause. So the zero of these shifts is unsure by about that much, and those from the blank were mostly more negative than the measured ones.", "threshold_shift_of_all_cells_V": {"mean": -0.987, "standard_error": 0.062, "cells": 127, "mean_from_the_stack_with_no_layer": -0.577}, "r2SCAN": {"vacuum_step_hafnia_less_silica_eV": 0.085, "slab_gap_eV": 2.053, "highest_filled_state_shares": {"O": 0.94, "Si": 0.0, "Hf": 0.06, "Bi": 0.01}, "lowest_empty_state_shares": {"O": 0.4, "Si": 0.03, "Hf": 0.0, "Bi": 0.56}, "threshold_shift_V": -2.156, "largest_force_left_eV_per_angstrom": 0.063, "dopants": {"Bi": {"effective_coordination_number": 3.58, "oxygen_bond_angstrom": 2.184, "share_of_its_oxygens_on_Si": 0.18, "share_of_its_oxygens_on_Hf": 0.76}}, "Si_O_Si_bridges": 43, "oxygens_on_one_Si": 10, "O_O_bonds": 0}, "structure_from_the_learned_potentials": {"cell_angstrom": [10.5, 10.5, 32.0], "elements": "O O O Si O O Si Si O O O O O O Si O O Si Si O O O Si O O Si Si Si Si O O O Si Si O O O O O O O O O Si O Si O O O O O O Si Si Si O Si O Si O Si O O Si O Si Si O O O O O O O Hf Hf O O O Hf O O O Hf O Hf Hf O O O O Hf O Hf O O Hf O Hf O Hf O O Hf O Hf O O O O O O Hf O O O O Hf Hf Hf O O O O O Hf O Hf O O O Hf Hf Hf O O Hf O Hf O O O O O Bi O O Bi O Bi Bi Bi Bi O Bi O Bi O Bi O O O Bi O O O O Bi Bi O O O O O", "tags": "010101000100110001111001111100000010100001110011001100111000000011110011212111122111122221111111211112222122122221112211222111121211211221221121111111111111111111111111111111", "positions_angstrom": [[1.491, 1.993, 9.095], [2.286, 4.228, 10.408], [9.067, 2.102, 5.589], [4.922, 8.515, 12.214], [9.126, 8.83, 7.746], [3.195, 3.741, 13.006], [10.117, 4.784, 8.47], [3.852, 3.66, 6.758], [1.049, 8.034, 7.813], [5.007, 8.299, 10.588], [8.272, 7.332, 5.746], [5.706, 0.946, 8.316], [7.489, 2.139, 10.046], [0.229, 10.193, 9.11], [5.2, 6.271, 7.372], [8.322, 10.027, 5.551], [3.523, 3.583, 8.318], [0.774, 0.873, 10.028], [8.477, 0.687, 15.978], [5.252, 4.368, 11.35], [8.626, 8.795, 12.021], [2.605, 4.09, 5.845], [10.39, 8.672, 8.749], [1.697, 0.054, 11.12], [9.475, 6.259, 12.085], [8.597, 2.1, 11.261], [7.531, 9.946, 11.696], [9.868, 4.725, 11.654], [1.323, 4.971, 6.22], [8.034, 4.657, 5.942], [4.728, 7.453, 6.366], [4.507, 6.543, 8.82], [7.152, 0.854, 9.067], [3.943, 8.838, 6.662], [7.803, 9.711, 15.682], [4.949, 4.838, 6.668], [10.078, 4.727, 10.059], [9.481, 3.463, 7.766], [6.614, 1.457, 5.87], [8.233, 0.871, 7.848], [0.058, 4.29, 5.48], [7.297, 10.078, 10.078], [10.092, 0.475, 15.843], [3.905, 7.93, 9.466], [1.112, 4.947, 7.848], [1.286, 8.006, 6.201], [10.064, 1.621, 10.795], [3.743, 2.006, 10.503], [4.82, 10.1, 6.235], [6.773, 6.34, 7.633], [8.717, 3.576, 11.94], [10.041, 7.783, 10.034], [9.26, 3.594, 6.149], [5.319, 1.043, 6.725], [2.774, 2.941, 9.579], [0.768, 8.334, 12.255], [2.076, 9.033, 11.551], [9.29, 6.03, 7.831], [9.034, 8.709, 6.122], [0.013, 8.662, 5.472], [8.076, 6.075, 6.749], [2.578, 8.879, 5.812], [1.52, 6.485, 5.723], [8.101, 0.973, 6.225], [6.118, 9.628, 12.459], [1.675, 3.74, 13.68], [9.836, 7.781, 11.636], [0.65, 4.32, 12.531], [3.565, 8.89, 8.241], [4.25, 2.17, 6.329], [2.504, 7.981, 10.345], [8.321, 6.884, 18.012], [6.878, 5.421, 25.821], [7.839, 4.177, 16.832], [4.166, 5.658, 25.921], [5.971, 2.13, 21.189], [7.382, 8.989, 19.494], [7.897, 1.896, 15.08], [0.195, 5.258, 20.687], [4.282, 1.756, 25.96], [8.19, 0.307, 25.963], [5.428, 1.034, 16.054], [6.285, 3.888, 22.407], [1.462, 5.944, 16.529], [2.605, 3.165, 19.23], [6.947, 7.349, 25.135], [1.383, 3.614, 24.352], [5.244, 7.371, 26.354], [10.463, 3.539, 25.94], [6.246, 0.183, 22.352], [6.076, 0.969, 19.45], [1.787, 6.486, 20.971], [1.751, 4.866, 14.81], [2.276, 2.219, 21.04], [8.279, 1.339, 23.612], [1.964, 3.554, 22.444], [9.54, 9.129, 25.756], [2.279, 0.809, 16.602], [5.673, 5.617, 21.196], [7.684, 5.95, 21.08], [9.493, 1.861, 22.018], [8.006, 8.107, 26.528], [8.293, 6.232, 23.99], [9.156, 5.158, 25.515], [5.673, 2.005, 24.528], [6.421, 2.913, 16.158], [2.696, 2.165, 24.879], [4.876, 5.446, 24.106], [1.878, 8.321, 20.292], [2.311, 5.071, 25.358], [2.96, 0.048, 26.12], [8.465, 9.062, 24.046], [6.368, 3.927, 24.373], [0.446, 6.565, 18.262], [3.377, 9.65, 23.802], [10.006, 7.575, 21.83], [10.239, 6.818, 26.001], [4.155, 8.985, 25.59], [6.486, 7.607, 18.231], [8.103, 0.345, 19.38], [4.613, 3.706, 26.435], [5.474, 0.066, 26.081], [8.001, 3.346, 25.419], [2.136, 0.528, 19.488], [2.112, 6.801, 22.824], [9.329, 5.597, 22.177], [7.983, 1.955, 20.656], [9.367, 1.85, 25.298], [5.46, 7.481, 21.788], [0.188, 0.401, 25.908], [9.899, 6.371, 15.652], [4.055, 4.478, 18.78], [6.81, 0.166, 24.455], [0.787, 9.908, 20.544], [1.547, 0.352, 22.198], [2.859, 7.399, 25.816], [1.669, 0.269, 24.387], [4.09, 1.507, 21.422], [1.275, 6.876, 24.609], [5.78, 8.82, 24.187], [0.286, 1.853, 23.812], [0.077, 5.25, 23.939], [0.817, 8.845, 24.724], [6.075, 7.132, 16.226], [5.72, 9.458, 15.502], [9.086, 3.679, 22.503], [5.397, 3.746, 20.12], [9.338, 4.363, 15.401], [5.598, 6.135, 19.126], [8.089, 8.526, 21.868], [4.693, 5.95, 15.175], [9.947, 8.123, 16.966], [4.433, 0.869, 18.054], [3.408, 9.173, 12.494], [1.42, 0.284, 14.845], [1.507, 7.867, 16.115], [4.865, 2.541, 12.161], [5.343, 9.274, 17.562], [9.37, 5.126, 18.762], [0.172, 4.208, 17.064], [3.494, 5.586, 20.489], [5.09, 7.209, 13.088], [3.496, 5.43, 11.574], [0.275, 1.994, 20.466], [8.025, 0.91, 12.237], [1.223, 2.282, 14.129], [5.722, 4.141, 14.794], [4.485, 9.436, 21.944], [0.835, 1.591, 18.123], [10.134, 10.248, 18.795], [4.995, 3.133, 17.546], [3.371, 5.549, 17.143], [9.268, 10.277, 21.227], [8.144, 1.145, 17.513]]}, "structure_after_r2SCAN": {"cell_angstrom": [10.5, 10.5, 32.0], "elements": "O O O Si O O Si Si O O O O O O Si O O Si Si O O O Si O O Si Si Si Si O O O Si Si O O O O O O O O O Si O Si O O O O O O Si Si Si O Si O Si O Si O O Si O Si Si O O O O O O O Hf Hf O O O Hf O O O Hf O Hf Hf O O O O Hf O Hf O O Hf O Hf O Hf O O Hf O Hf O O O O O O Hf O O O O Hf Hf Hf O O O O O Hf O Hf O O O Hf Hf Hf O O Hf O Hf O O O O O Bi O O Bi O Bi Bi Bi Bi O Bi O Bi O Bi O O O Bi O O O O Bi Bi O O O O O", "tags": "010101000100110001111001111100000010100001110011001100111000000011110011212111122111122221111111211112222122122221112211222111121211211221221121111111111111111111111111111111", "positions_angstrom": [[1.491, 1.993, 9.095], [2.284, 4.261, 10.414], [9.067, 2.102, 5.589], [4.892, 8.516, 12.21], [9.126, 8.83, 7.746], [2.915, 3.586, 13.158], [10.117, 4.784, 8.47], [3.852, 3.66, 6.758], [1.049, 8.034, 7.813], [5.0, 8.333, 10.577], [8.272, 7.332, 5.746], [5.706, 0.946, 8.316], [7.478, 2.155, 10.01], [0.222, 10.204, 9.083], [5.2, 6.271, 7.372], [8.322, 10.027, 5.551], [3.523, 3.583, 8.318], [0.744, 0.883, 10.019], [7.936, 0.818, 16.155], [5.056, 4.382, 11.682], [8.65, 8.855, 12.032], [2.605, 4.09, 5.845], [10.39, 8.672, 8.749], [1.646, 0.06, 11.119], [9.422, 6.295, 12.068], [8.554, 2.118, 11.245], [7.505, 9.964, 11.715], [9.783, 4.754, 11.643], [1.323, 4.971, 6.22], [8.034, 4.657, 5.942], [4.728, 7.453, 6.366], [4.507, 6.543, 8.82], [7.152, 0.854, 9.067], [3.943, 8.838, 6.662], [7.328, 9.806, 15.937], [4.949, 4.838, 6.668], [10.053, 4.745, 10.056], [9.481, 3.463, 7.766], [6.614, 1.457, 5.87], [8.233, 0.871, 7.848], [0.058, 4.29, 5.48], [7.292, 10.091, 10.089], [9.552, 0.665, 16.051], [3.902, 7.923, 9.475], [1.112, 4.947, 7.848], [1.286, 8.006, 6.201], [10.026, 1.632, 10.782], [3.726, 2.035, 10.541], [4.82, 10.1, 6.235], [6.773, 6.34, 7.633], [8.635, 3.604, 11.903], [10.043, 7.804, 10.042], [9.26, 3.594, 6.149], [5.319, 1.043, 6.725], [2.768, 2.964, 9.599], [0.772, 8.327, 12.264], [2.068, 9.051, 11.555], [9.29, 6.03, 7.831], [9.034, 8.709, 6.122], [0.013, 8.662, 5.472], [8.076, 6.075, 6.749], [2.578, 8.879, 5.812], [1.52, 6.485, 5.723], [8.101, 0.973, 6.225], [6.112, 9.6, 12.478], [1.391, 3.742, 13.81], [9.83, 7.811, 11.645], [0.548, 4.327, 12.522], [3.565, 8.89, 8.241], [4.25, 2.17, 6.329], [2.502, 7.979, 10.359], [7.942, 6.996, 18.239], [6.212, 5.752, 26.019], [7.398, 4.282, 17.03], [3.5, 5.989, 26.119], [5.366, 2.382, 21.413], [6.878, 9.177, 19.634], [7.316, 1.966, 15.203], [-0.41, 5.646, 20.871], [3.617, 2.086, 26.159], [7.524, 0.637, 26.161], [4.892, 1.115, 16.261], [5.643, 4.164, 22.602], [1.049, 6.037, 16.552], [2.0, 3.428, 19.403], [6.282, 7.679, 25.333], [0.718, 3.945, 24.55], [4.579, 7.702, 26.552], [9.798, 3.869, 26.138], [5.596, 0.484, 22.563], [5.464, 1.118, 19.681], [1.267, 6.719, 21.182], [1.477, 4.974, 14.83], [1.652, 2.513, 21.24], [7.618, 1.688, 23.791], [1.315, 3.867, 22.62], [8.875, 9.46, 25.954], [1.714, 0.891, 16.851], [5.083, 5.873, 21.37], [7.07, 6.272, 21.272], [8.878, 2.162, 22.203], [7.341, 8.437, 26.726], [7.628, 6.562, 24.188], [8.491, 5.489, 25.713], [5.008, 2.336, 24.726], [5.951, 2.971, 16.468], [2.031, 2.496, 25.077], [4.211, 5.776, 24.304], [1.246, 8.548, 20.491], [1.646, 5.402, 25.556], [2.295, 0.378, 26.318], [7.8, 9.393, 24.244], [5.702, 4.258, 24.571], [0.099, 6.619, 18.332], [2.7, 9.958, 23.993], [9.385, 7.931, 22.114], [9.574, 7.149, 26.199], [3.49, 9.316, 25.788], [6.069, 7.737, 18.412], [7.496, 0.568, 19.572], [3.948, 4.036, 26.634], [4.808, 0.397, 26.279], [7.336, 3.676, 25.617], [1.513, 0.768, 19.739], [1.504, 7.084, 23.032], [8.702, 5.934, 22.373], [7.355, 2.195, 20.833], [8.702, 2.181, 25.496], [4.751, 7.707, 21.988], [-0.477, 0.731, 26.106], [9.42, 6.55, 15.736], [3.518, 4.643, 18.95], [6.144, 0.496, 24.653], [0.155, 10.132, 20.773], [0.847, 0.682, 22.385], [2.194, 7.729, 26.014], [1.004, 0.6, 24.585], [3.464, 1.809, 21.612], [0.61, 7.207, 24.807], [5.115, 9.15, 24.386], [-0.378, 2.192, 24.01], [-0.592, 5.569, 24.13], [0.152, 9.176, 24.922], [5.689, 7.237, 16.4], [5.249, 9.558, 15.69], [8.478, 4.001, 22.581], [4.839, 3.978, 20.29], [8.775, 4.557, 15.495], [5.072, 6.34, 19.279], [7.475, 8.83, 22.105], [4.314, 6.051, 15.355], [9.554, 8.202, 17.141], [3.872, 0.949, 18.249], [3.402, 9.246, 12.47], [0.889, 0.377, 15.09], [1.076, 7.962, 16.153], [4.664, 2.502, 12.338], [4.857, 9.356, 17.73], [9.008, 5.232, 18.91], [-0.268, 4.355, 17.018], [2.936, 5.811, 20.608], [4.942, 7.187, 13.053], [3.268, 5.397, 11.849], [-0.358, 2.329, 20.615], [7.97, 0.948, 12.237], [0.777, 2.369, 14.319], [5.278, 4.218, 15.095], [3.859, 9.687, 22.181], [0.251, 1.797, 18.34], [9.534, 10.511, 19.004], [4.457, 3.194, 17.784], [2.961, 5.654, 17.193], [8.631, 10.554, 21.417], [7.505, 1.358, 17.655]]}, "run_times": ["melt and quench of 2 cells with the learned potential PET-MAD, 64 runs (174 atoms): 2,103 to 5,799 s each on 4 vCPUs (AMD EPYC, Intel Xeon).", "r²SCAN relaxation, 127 runs (174 atoms): 125 to 728 s each on 16 vCPUs (AMD EPYC, Intel Xeon).", "HSE06 single point, 4 runs (174 atoms): 515 to 901 s each on 16 vCPUs (AMD EPYC)."]}